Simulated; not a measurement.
{"formula": "SrB2O4", "space_group": "Pbcn", "property": "orbital make-up of the electronic states", "method": {"name": "r²SCAN, with Löwdin's projections of the states", "program": "our DFT code", "known_error": "In our tests on 61 crystals, our DFT code and VASP agreed within 0.05 eV on a centre and 1 point on a share nine times in ten, but another choice of orbitals often changes a share by 10 to 60% of itself, and typically moves a centre by 0.1 eV, or by 0.3 for an early metal's d and 0.7 for a metal's p."}, "notes": ["Our DFT code projects the states on free atoms' orbitals, made orthogonal by Löwdin's method, and our own script averages over energy, so counts and shares are approximate.", "A shell's centre is the mean energy of the middle 80% of its filled states, over all its element's atoms, and its marks are the means around their 10% and 90% points. Its count includes its share of the bonds, so a formally empty shell has one too.", "What a shell has below the lowest energy that is counted, as in the 2s bands of N, O and F, is left out, so its count can be short.", "Energies are from the valence-band top, and states are counted down to −12 eV. A shell may have gaps between its marks, so its centre is a mean and needn't be a level. Weight in a distant band can pull a mark far out, and the centre too.", "The shares of the highest filled and the lowest empty state are means over any states that are degenerate with them. Those within 0.3 eV can differ, since a flatter band nearby can outweigh that state.", "The empty d shell of Sr is projected on for the shares, and not for the counts.", "The d shell of Sr is wide enough to take in part of the neighbours' states, so its weight in the filled states can be too high.", "The remaining notes are on the crystal's structure and ground state.", "A real form can lie above another if it is made at high pressure or temperature. DFT can also misrank two forms, as r²SCAN puts rutile above anatase, and hcp Co above bcc.", "The gap in r²SCAN is typically 20 to 30% too narrow, by our tests."], "caution": "Some of these results are doubtful; see the notes after them.", "values": {"filled_shells": {"B 2p": {"electrons_per_atom": 1.1, "centre_eV": -4.62, "lower_mark_eV": -7.6, "upper_mark_eV": -1.8}, "O 2p": {"electrons_per_atom": 5.0, "centre_eV": -2.58, "lower_mark_eV": -6.8, "upper_mark_eV": -0.4}}, "shares_within_0.3_eV_of_the_valence_band_top_percent": {"O 2p": 94, "Sr 4d": 2, "B 2p": 1, "the rest": 3}, "shares_within_0.3_eV_of_the_conduction_band_bottom_percent": {"Sr 4d": 4, "B 2p": 2, "O 2p": 2, "the rest": 92}, "shares_of_the_highest_filled_state_percent": {"O 2p": 96, "B 2p": 1, "Sr 4d": 1, "the rest": 2}, "shares_of_the_lowest_empty_state_percent": {"Sr 4d": 4, "B 2p": 1, "the rest": 94}}, "structure": {"cell": {"a": 12.033, "b": 4.343, "c": 6.583}, "sites": [["Sr", "4c", 0, 0.2383, 0.25], ["B", "8d", 0.1943, 0.3307, 0.6261], ["O", "8d", 0.0909, 0.2364, 0.5944], ["O", "8d", 0.2112, 0.3502, 0.147]], "relaxed_in": "r²SCAN", "starting_structure": "a measured one from the Crystallography Open Database"}, "ground_state": {"method": "r²SCAN", "program": "our DFT code", "energy_above_hull_meV_per_atom": 7, "magnetic_order": "none"}, "notes_on_the_results": {"notes": ["The rest of the states lies in shells that aren't named, such as most elements' outer s, or in no orbital, as between the atoms. At the conduction-band bottom it is so large that the named shells are a poor description. Most metals' empty p shells aren't projected on, so their neighbours' counts and shares take in part of that weight.", "The remaining notes are on the crystal's structure and ground state.", "The crystal lies 7 meV per atom above another structure of this formula, one built by analogy with a form of SrB₂S₄, in space group P2_1/c."]}, "run_times": {"this_property": ["Our DFT code, r²SCAN single point with density of states, 2 runs (28 atoms, 72 k-points, 585-point k-mesh for the density of states): 18 to 35 s each on 16 vCPUs.", "Of these, the runs added for the analysis of the shells used 4.8 vCPU-minutes.", "Of these, the runs added for the analysis of the band edges used 9.3 vCPU-minutes."]}}